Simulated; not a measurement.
{"formula": "LaY4Mg5", "space_group": "P4/mmm", "property": "magnetic ground state among collinear orders", "method": {"name": "r²SCAN", "program": "dft", "known_error": "On metals with no moment on V to Ni or in an f shell in our tests, it told rightly whether a magnet has a net moment or is an antiferromagnet in 4 of 7, gave moments to 7 of 18 that have no magnetic order, and made weak magnets' moments several times too large. Its competing phases and elements may have used any of our builds. Put on one zero, their energies agreed within 0.13 meV per atom in nine of ten, but about one magnetic run in fifty ended in another state."}, "notes": ["The moments are spins alone, and a site's is that within a sphere whose radius is about 0.4 of its atom's shortest bond.", "A label such as Y1 counts that element's sites, in the structure's order."], "caution": "Some of these results are doubtful; see the notes after them.", "structure": {"cell": {"a": 3.815, "c": 19.556}, "sites": [["La", "1a", 0, 0, 0], ["Y", "2g", 0, 0, 0.2067], ["Y", "2g", 0, 0, 0.4023], ["Mg", "1d", 0.5, 0.5, 0.5], ["Mg", "2h", 0.5, 0.5, 0.1103], ["Mg", "2h", 0.5, 0.5, 0.304]], "relaxed_in": "r²SCAN", "starting_structure": "a calculated one from the Alexandria database"}, "values": {"magnetic_order": "ferrimagnetic", "kind_of_order_is_decided_in_this_method": false, "net_moment_μB_per_formula_unit": 0.22, "magnetisation_T": 0.009, "site_moments_μB": {"La": -0.11, "Y1": 0.13, "Y2": -0.04}, "spin_polarisation_at_fermi_level_percent": -8, "list_of_orders": [{"order": "weak moments", "energy_meV_per_magnetic_atom": 0}, {"order": "no moments", "energy_meV_per_magnetic_atom": 4.3}]}, "ground_state": {"method": "r²SCAN", "program": "dft", "energy_above_hull_meV_per_atom": 5}, "notes_on_the_results": {"notes": ["By their coarse meshes of k-points, the list's energies can be several meV off.", "The polarisation is averaged over about 0.1 eV, and is negative since it favours the minority spin.", "The magnetic order is undecided, since a rougher run with opposed spins, which are slight within the atomic spheres, ended near or below parallel spins and wasn't followed up. The values are for the lowest of the other states. Spins are parallel out to 3.82 Å, and opposed in all of the La–Y1 pairs at 4.04 Å and in none of the La–La pairs at 5.40 Å. DFT often gives a metal weak moments that the real one lacks, so this one's may not be real.", "No state is clearly lower than this one, of those found from seven collinear starts. The list's distances and energies, per magnetic atom, are from rougher runs with fewer k-points, on the structure relaxed from parallel spins. With the full k-points, and relaxed only where that promised a gain, the best other state whose large spins aren't parallel, which has no moments, lies 4.7 meV per magnetic atom higher. One rougher run, whose opposed spins are slight within the atomic spheres, ended 3.8 meV per magnetic atom above parallel spins, and isn't counted among the other states. So parallel spins may lead by less or not at all. The atoms that count as magnetic here are all of the La and half of the Y."]}}